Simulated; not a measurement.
{"formula": "Cs2AgBiF6", "space_group": "Fm-3m", "property": "effective masses", "method": {"name": "r²SCAN without spin–orbit coupling or phonons, as the bare bands' conductivity masses, averaged over each edge's carriers at 300 K", "program": "The DFT code and BoltzTraP2 26.3.1", "known_error": "Without spin–orbit coupling, masses in compounds of Tl, Pb, Bi, Po or At can be far off, and in our tests on two lead chalcogenides were about four times the measured ones or more."}, "notes": ["The distance to the next band is the least at one k-point, among the states within 0.1 eV of the edge.", "Spin–orbit coupling on its heavy atoms can change the masses markedly.", "The remaining notes are on the crystal's structure and ground state.", "r²SCAN puts Cu's and Ag's filled d levels too high, so such a compound's gap is typically 1 to 2 eV too narrow, and can close.", "With spin–orbit coupling a gap in r²SCAN is usually too narrow, so it needn't be nearer the real one than the gap without."], "caution": "Some of these results are doubtful; see the notes after them.", "values": {"electron_mass_mₑ": 0.78, "electron_density_of_states_mass_mₑ": 2.1, "effective_density_of_conduction_states_at_300_K_per_cm3": 7.7e+19, "conduction_bottom_at": "L", "distance_to_the_next_conduction_band_eV": 1.22, "hole_mass_mₑ": 0.94, "hole_density_of_states_mass_mₑ": 2.3, "effective_density_of_valence_states_at_300_K_per_cm3": 8.6e+19, "valence_top_at": "X", "distance_to_the_next_valence_band_eV": 0.49}, "structure": {"cell": {"a": 9.358}, "sites": [["Cs", "8c", 0.25, 0.25, 0.25], ["Ag", "4a", 0, 0, 0], ["Bi", "4b", 0.5, 0.5, 0.5], ["F", "24e", 0.2588, 0, 0]], "relaxed_in": "r²SCAN", "starting_structure": "a calculated one from the Materials Project"}, "ground_state": {"method": "r²SCAN", "program": "dft", "energy_above_hull_meV_per_atom": 7, "magnetic_order": "none"}, "notes_on_the_results": {"notes": ["With spin–orbit coupling the conduction bottom is at Γ, so the electrons' masses may differ from these."]}, "run_times": {"this_property": ["r²SCAN single point with band energies (10 atoms, 4×4×4 k-mesh, bands at 20 k-points): 9 s on 4 vCPUs (Intel Xeon).", "r²SCAN single point with band energies, 4 runs (10 atoms, 4×4×4 k-mesh): from 4 s (bands at 196 k-points) to 14 s (bands at 123 k-points) on 16 vCPUs, summing to 32 s.", "BoltzTraP2, band interpolation and Boltzmann transport (10 atoms, 2 bands, 299 irreducible k-points): 4 s on 4 vCPUs (Intel Xeon).", "Together these used 9.4 vCPU-minutes."]}}